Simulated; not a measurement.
{"formula": "MoS2", "space_group": "P6_3/mmc", "property": "point defect", "of": {"defect": "Ge on Mo's site"}, "method": {"name": "r²SCAN+rVV10 supercell at one k-point, searched from several starting structures in PBEsol, corrected for its size, and set against HSE06's band edges, with the energies of the states that are stable or nearly so from a larger supercell of 114 atoms", "program": "VASP 6.6.1, with our DFT code for the band edges and the permittivity, and pydefect 0.10.1 for the correction", "known_error": "This sort of defect wasn't checked systematically, but donors' levels deeper than 0.1 eV were 0.4 eV from measured ones on average, and anion vacancies' 0.6 eV; formation energies were 0.5 eV off for Schottky and Frenkel pairs, nearly all in halides, and a like calculation of neutral oxygen vacancies was 0.8 eV off; those tests had no larger supercell."}, "notes": ["Charges from +2 to −2 were calculated, in a supercell of 54 atoms whose images lie 9.5 Å apart. There, at one mean-value k-point, away from Γ, VASP relaxed 20 defect structures with PBEsol, and then, with r²SCAN+rVV10, the best at each charge that the defect held. A relaxation stops, often at its first step in the second functional, once it is predicted to gain under 4 meV more in the first or 8 meV in the second, and that gain is counted. One that runs out of steps may have up to 50 meV left. The size correction (after Kumagai and Oba) uses a static permittivity of 5.8 to 14.8 by axis.", "Each charge's spin was chosen at a k-point that splits degenerate levels, and in PBEsol unless another came close there, so a higher one may be the true one. An electron that might trap itself beside it wasn't sought. Only the nearest neighbours are listed, so longer bonds may be left out."], "caution": "Some of these results are doubtful; see the notes after them.", "values": {"host_band_gap_eV": 1.47, "stable_charges": null, "transition_levels": [{"charges": "0/-1", "above_valence_band_eV": null, "below_conduction_band_eV": null}, {"charges": "-1/-2", "above_valence_band_eV": 0.86, "below_conduction_band_eV": 0.62}], "formation_energy_with_fermi_level_at_valence_band_top_eV": {"0": null, "-1": 3.98, "-2": 4.83}, "formation_energy_with_fermi_level_in_mid_gap_eV": 3.24, "growth_for_these_energies": {"favours_the_defect": "most", "chemical_potentials_from_elements_at_0_K_eV": {"Ge": -1.2, "Mo": -2.97}, "in_equilibrium_with": ["solid GeS₂ from the Materials Project"]}, "unpaired_electrons": {"0": null, "-1": 1, "-2": 0}}, "structure": {"cell": {"a": 3.173, "c": 12.435}, "sites": [["Mo", "2c", "1/3", "2/3", 0.25], ["S", "4f", "1/3", "2/3", 0.6249]], "relaxed_in": "r²SCAN+rVV10", "starting_structure": "a measured one from the Crystallography Open Database"}, "ground_state": {"method": "r²SCAN+rVV10", "program": "our DFT code", "energy_above_hull_meV_per_atom": 0, "magnetic_order": "none"}, "notes_on_the_results": {"notes": ["Aligned by the mean electrostatic potential, HSE06's valence-band top lies 0.28 eV below r²SCAN+rVV10's, and its conduction-band bottom 0.18 eV above r²SCAN+rVV10's, whose gap is 1.02 eV with the supercell's settings. Unless it is said below, a deep level stays put while those edges move, so its depth changes by that edge's shift.", "With r²SCAN+rVV10, VASP also relaxed the states that are stable or nearly so in a larger supercell, of 114 atoms whose images lie 13.8 Å apart, and corrected them likewise. That changed their energies by +0.07 eV at 0, −0.04 eV at −1 and −0.24 eV at −2. The results include those changes, while the structures, the relaxation that follows a capture and the energy of any state that wasn't run there are the first cell's. Counting from the valence-band top, the first cell alone gave (0/−1) at 0.47 eV; (−1/−2) at 1.05 eV. Not all of that is settled. A still larger cell might move (0/−1) and (−1/−2) by up to as much again, either way.", "Not every state passed its checks in the larger supercell: at a charge of +1, a carrier that was held in the first cell didn't stay localised there. So that cell gives no settled energy at a charge of +1. Any figure for that charge is only rough, and takes its change from the nearest states that passed, as +0.07 eV at +1.", "It isn't known whether the defect can turn positive.", "At a charge of 0, with two unpaired electrons and 89% of the atoms' spin on six Mo, it has 6 S at 2.42 Å, where Mo had 6 S at 2.40 Å. At a charge of −1, with one unpaired electron and 80% of the atoms' spin on four Mo, it has 6 S at 2.40 to 2.44 Å, where Mo had 6 S at 2.40 Å. At a charge of −2, it has 6 S at 2.40 Å, where Mo had 6 S at 2.40 Å.", "No figures are given for its capture of a hole at a charge of −2, since the larger supercell changed the energies of the two charges very unequally, but the atoms' relaxation between them was calculated only in the smaller one.", "The spin isn't settled, since in the first supercell, with no unpaired electrons the charge of 0 lies only about 0.10 eV higher than with two.", "This method gives each carrier all of its band edge's move from r²SCAN to HSE06, or none of it, though a carrier may really take a part. Carriers that several atoms near the defect share, or that spread widely only in the larger supercell, are given none, which may leave the calculated state too low at a charge of +2, +1, 0 and −1. Carriers in a wide orbital are given all of it, which raises the calculated state by 0.6 eV at a charge of +2, and may be too much. So the energy at a charge of +2, +1 or 0 turns on that, and isn't settled. That leaves the list of stable charges and the level (0/−1) unsettled.", "These numbers aren't settled, and are only for information. The charges that came out stable are 0, −1 and −2. With the Fermi level at the valence-band top, the formation energy came out at 4.62 eV at a charge of +2, 3.96 eV at +1 and 3.62 eV at 0. Counted from the valence-band top, the runs put the level (0/−1) at 0.36 eV.", "The remaining notes are on the crystal's structure and ground state.", "At its size, the gap in r²SCAN+rVV10 is typically 20 to 40% too narrow, by our tests, and can be under half the real one."]}, "run_times": {"this_property": ["Our DFT code, r²SCAN single point, 2 runs (6 atoms): 4 s (98 k-points) and 9 s (432 k-points) on 4 vCPUs (Intel Xeon).", "Our DFT code, r²SCAN single point with band energies, 4 runs (6 atoms): from 7 s (98 k-points, bands at 8 k-points) to 11 s (98 k-points, bands at 79 k-points) on 4 vCPUs (Intel Xeon), summing to 34 s.", "Our DFT code, HSE06 single point with band energies (6 atoms, 243 k-points, bands at 4 k-points): 47 s on 16 vCPUs (Intel Xeon).", "Our DFT code, r²SCAN DFPT Γ-point phonons, permittivity and Born charges with their ground state (6 atoms, 243 k-points, further k-points of its own for the field's response): 12 s on 16 vCPUs (Intel Xeon).", "pydefect, finite-size charge corrections, 25 runs: 2 to 6 s each on 4 vCPUs (AMD EPYC), summing to 68 s.", "Its runs, timed or not, include those on the perfect crystal, and any on an element, but not those behind its hull of competing phases."]}}